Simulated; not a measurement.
{"formula": "KVHSe2O7", "space_group": "P2_1/m", "property": "magnetic ordering temperature, exchange couplings and magnons", "method": {"name": "r²SCAN+U (U = 1 eV on V) fit to collinear orders' energies, with a classical Monte Carlo", "program": "The DFT code and UppASD 6.0.2", "known_error": "On oxides and fluorides with a U it was mostly too low, and came within a quarter of the measured ordering temperature for 7 of 9 in our first test but only 1 of 11 in a second, where it gave 0.1 to 2 times the measured one, and it was far too high for a ferromagnetic iodide."}, "notes": ["The couplings are from the energies of collinear orders, with the relaxed crystal held. 11 runs were made, in cells of up to 48 atoms. The k-meshes have 16 to 36 points.", "The Curie–Weiss temperature is much rougher than an ordering temperature, and can have the wrong sign where couplings compete.", "A coupling's neighbours are the number of such pairs that an atom of its first site has, on average.", "With the same couplings, quantum spins S would have mean-field and Curie–Weiss temperatures (S + 1)/S times as large as these classical ones.", "With a U the couplings and magnons may still be too strong. Classical spins order too low, which can hide that in the temperature.", "The remaining notes are on the crystal's structure and ground state.", "r²SCAN+U can choose the wrong magnetic order, or give one to a crystal that really has none.", "A U can give moments to a compound with one d electron that really has none, as it does the metal SrVO₃, and VO₂, whose ions really pair."], "caution": "Some of these results are doubtful; see the notes after them.", "structure": {"cell": {"a": 4.08, "b": 10.468, "c": 7.846, "beta": 96.7}, "sites": [["K", "2e", 0.4018, 0.25, 0.9445], ["V", "2e", 0.5538, 0.25, 0.4425], ["H", "2a", 0, 0, 0], ["Se", "4f", 0.2058, 0.5109, 0.3098], ["O", "2e", 0.9527, 0.25, 0.4527], ["O", "4f", 0.114, 0.5739, 0.1082], ["O", "4f", 0.4274, 0.1205, 0.2606], ["O", "4f", 0.4879, 0.1169, 0.6193]], "relaxed_in": "r²SCAN+U (U = 1 eV on V)", "starting_structure": "a calculated one from the Materials Project"}, "values": {"neel_temperature_K": 2.8, "mean_field_temperature_K": 8.8, "curie_weiss_temperature_K": -6.1, "model_keeps_the_order": true, "magnon_bandwidth_meV": 5.3, "fastest_magnon_speed_km_per_s": 3.1, "mean_spins_with_what_they_induce_μB": {"V": 1.0}, "chief_couplings": [{"pair": "V–V", "distance_Å": 4.08, "neighbours": 2, "spins": "parallel", "J_meV": 0.18}, {"pair": "V–V", "distance_Å": 5.34, "neighbours": 2, "spins": "opposed", "J_meV": -0.97}, {"pair": "V–V", "distance_Å": 6.38, "neighbours": 2, "spins": "opposed", "J_meV": 0.01}]}, "ground_state": {"method": "r²SCAN+U", "program": "dft", "energy_above_hull_meV_per_atom": 0, "magnetic_order": "antiferromagnetic"}, "notes_on_the_results": {"notes": ["They are fitted to E = −Σ J e·e over pairs of unit vectors, so a positive J favours parallel spins. There are 4 couplings, out to 7.8 Å, which take in those of longer bonds. Of the couplings, 1 is too small to tell from none, and taken as none. The fit has no separate term for one bond within that reach. The fit misses the energies by 0.00 meV per spin, where those energies span 2.3 meV per spin.", "All of one atom's couplings add up to: V +2.28 meV. In such a sum each counts as positive where it favours this order. In the model, parallel spins lie 1.9 meV per spin above this order, with the structure held.", "In the model this order is stable against every small turn, so no spiral, canting or other order lies lower.", "In one direction its order has next to no stiffness, since its layers or chains are hardly coupled or since couplings cancel, and a lone layer or chain of such spins never quite orders. So the Monte Carlo's figure is only an estimate: the temperature at which the order spreads across the finite sample that was simulated, or across one of its layers. Whether and where the real crystal orders would depend on its anisotropy and on quantum fluctuations, which are left out.", "The magnons are from linear spin-wave theory without anisotropy. The long waves' speed in the slowest direction couldn't be settled."]}, "run_times": {"this_property": ["r²SCAN+U single point, 11 runs (spin-polarised): from 11 s (24 atoms, 36 k-points) to 23 s (48 atoms, 20 k-points) on 16 vCPUs (AMD EPYC), summing to 3.2 min.", "UppASD, classical Heisenberg Monte Carlo temperature scan with the model's ground state and spin waves (2 spins and 6 couplings per cell, supercells of some thousands of spins): 19 s on 16 vCPUs (Intel Xeon).", "Together these used 57 vCPU-minutes."]}}